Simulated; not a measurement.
{"material": "amorphous Zr₀.₈Sc₀.₂O₁.₁₆N₀.₅ on GaN", "family": "amorphous insulators on GaN and silicon carbide", "design": {"channel": "GaN", "host": "Zr", "guest": "Sc", "share": 0.2, "nitrogen": 0.3}, "what": "one periodic stack of amorphous Zr₀.₈Sc₀.₂O₁.₁₆N₀.₅ and GaN(0001), with two interfaces", "formula": "Ga120Sc8Zr32H18N142O52", "method": "Quenched from the melt with the learned potential PET-MAD, and partly relaxed in r²SCAN with the channel's inner planes held. The barriers use this stack's line-up, HSE06 edges for the channel, and dielectric-dependent PBE0 edges for the vibrating glass. The channel is two mirrored halves, whose backs are capped with hydrogen and face each other across a gap.", "check_against_measurements": {"summary": "Barriers for holes were compared with 18 photoemission values from three groups, mostly of simple oxides on GaN. A change of insulator within one group's values was 0.63 eV off, against 1.03 eV for predicting no change, but among the metal oxides alone it was hardly better than predicting no change. Barriers for electrons failed the same check (1.6 eV off, no better than no change), and oxynitrides, the interface's own dipole and the other properties are unchecked.", "properties": {"barrier for holes": {"bar": "missed, with an error in a change of 0.63 eV, where 0.5 was allowed and predicting no change gives 1.03", "least_change_taken_as_resolved": "0.65 eV"}}, "failed": {"barrier for electrons": "an error in a change of 1.63 eV, against a bar of 0.50 and 1.60 for predicting no change"}}, "known_limit": "Against 12 measured cases on GaN and SiC, ten of this method's conduction edges were within about 0.8 eV, as often high as low. MgO's was about 3 eV too low, and that of an oxide of Al and Ti 1.5 eV too high. So a change in the barrier for electrons between insulators was no better than predicting none.", "caveats": ["By our own rule, a cell is partly crystallised if its cations' strongest Bragg peak is over half a perfect crystal's. Glassy ones have 0.15 to 0.4 of it, and some lie between.", "The hybrid's gaps of these glasses can miss those of real films by about 2 eV either way. Silica's is 9.9 eV against a measured 8.9 (Afanas'ev and Stesmans, 2000), and MgO's barriers on GaN are 2.3 eV for holes and 0.1 for electrons, against a measured 1.2 and 2.8 (Supardan and colleagues, 2019)."], "against_photoemission": "This very pair wasn't compared. In the check's ZrO₂ on GaN, the insulator's conduction edge over the channel's valence edge is 0.32 eV below one group's measured value, and the barrier for holes is 0.75 eV above one group's measured value. Nitrogen moves the valence edge, and this design may miss by another amount.", "quench_ps": 13.8, "partly_crystallised": false, "strongest_bragg_peak_of_the_cations": 0.276, "barriers_ev": {"electrons": 0.73, "holes": -0.033}, "r2scan_gap_at_one_k_point_ev": 2.107, "largest_force_left_ev_angstrom": 0.085, "structure_from_learned_potential": {"lattice_angstrom": [[9.567, 5.524, 0.0], [-9.567, 5.524, 0.0], [0.0, 0.0, 44.652]], "sites_fractional": [["Ga", 0.0012, 0.5017, 0.6266], ["Ga", 0.1685, 0.8348, 0.6266], ["Ga", 0.0015, 0.0051, 0.6288], ["Ga", 0.1704, 0.3375, 0.6291], ["Ga", 0.3357, 0.668, 0.6283], ["Ga", 0.3345, 0.1706, 0.6265], ["Ga", 0.5077, 0.5063, 0.6299], ["Ga", 0.6705, 0.8383, 0.6281], ["Ga", 0.5029, 0.0052, 0.6274], ["Ga", 0.6687, 0.337, 0.6283], ["Ga", 0.8348, 0.671, 0.6276], ["Ga", 0.8343, 0.1717, 0.6298], ["N", 0.1697, 0.6669, 0.6133], ["N", 0.3354, 0.0036, 0.6129], ["N", 0.1669, 0.1707, 0.6138], ["N", 0.338, 0.5018, 0.6147], ["N", 0.502, 0.8358, 0.6141], ["N", 0.5024, 0.3386, 0.6144], ["N", 0.6696, 0.6718, 0.6141], ["N", 0.8352, 0.0059, 0.6145], ["N", 0.6704, 0.171, 0.6136], ["N", 0.8349, 0.5044, 0.6137], ["N", 0.0007, 0.8382, 0.614], ["N", 0.0023, 0.3345, 0.6147], ["Ga", 0.1676, 0.6666, 0.5698], ["Ga", 0.3339, 0.0005, 0.5697], ["Ga", 0.1663, 0.1671, 0.5702], ["Ga", 0.3341, 0.5, 0.5707], ["Ga", 0.5002, 0.8335, 0.5703], ["Ga", 0.5006, 0.3345, 0.5704], ["Ga", 0.6667, 0.6672, 0.5702], ["Ga", 0.8336, 0.001, 0.5706], ["Ga", 0.6676, 0.1672, 0.5702], ["Ga", 0.8333, 0.5005, 0.57], ["Ga", 0.9999, 0.8343, 0.5702], ["Ga", 0.0002, 0.3327, 0.5705], ["N", 0.0, 0.5, 0.5559], ["N", 0.1667, 0.8333, 0.5559], ["N", 0.0, 0.0, 0.5559], ["N", 0.1667, 0.3333, 0.5559], ["N", 0.3333, 0.6667, 0.5559], ["N", 0.3333, 0.1667, 0.5559], ["N", 0.5, 0.5, 0.5559], ["N", 0.6667, 0.8333, 0.5559], ["N", 0.5, 0.0, 0.5559], ["N", 0.6667, 0.3333, 0.5559], ["N", 0.8333, 0.6667, 0.5559], ["N", 0.8333, 0.1667, 0.5559], ["Ga", 0.0, 0.5, 0.512], ["Ga", 0.1667, 0.8333, 0.512], ["Ga", 0.0, 0.0, 0.512], ["Ga", 0.1667, 0.3333, 0.512], ["Ga", 0.3333, 0.6667, 0.512], ["Ga", 0.3333, 0.1667, 0.512], ["Ga", 0.5, 0.5, 0.512], ["Ga", 0.6667, 0.8333, 0.512], ["Ga", 0.5, 0.0, 0.512], ["Ga", 0.6667, 0.3333, 0.512], ["Ga", 0.8333, 0.6667, 0.512], ["Ga", 0.8333, 0.1667, 0.512], ["N", 0.1667, 0.6667, 0.4977], ["N", 0.3333, 1.0, 0.4977], ["N", 0.1667, 0.1667, 0.4977], ["N", 0.3333, 0.5, 0.4977], ["N", 0.5, 0.8333, 0.4977], ["N", 0.5, 0.3333, 0.4977], ["N", 0.6667, 0.6667, 0.4977], ["N", 0.8333, 1.0, 0.4977], ["N", 0.6667, 0.1667, 0.4977], ["N", 0.8333, 0.5, 0.4977], ["N", 0.0, 0.8333, 0.4977], ["N", 1.0, 0.3333, 0.4977], ["Ga", 0.1667, 0.6667, 0.4539], ["Ga", 0.3333, 1.0, 0.4539], ["Ga", 0.1667, 0.1667, 0.4539], ["Ga", 0.3333, 0.5, 0.4539], ["Ga", 0.5, 0.8333, 0.4539], ["Ga", 0.5, 0.3333, 0.4539], ["Ga", 0.6667, 0.6667, 0.4539], ["Ga", 0.8333, 1.0, 0.4539], ["Ga", 0.6667, 0.1667, 0.4539], ["Ga", 0.8333, 0.5, 0.4539], ["Ga", 0.0, 0.8333, 0.4539], ["Ga", 1.0, 0.3333, 0.4539], ["N", 0.0, 0.5, 0.4395], ["N", 0.1667, 0.8333, 0.4395], ["N", 0.0, 0.0, 0.4395], ["N", 0.1667, 0.3333, 0.4395], ["N", 0.3333, 0.6667, 0.4395], ["N", 0.3333, 0.1667, 0.4395], ["N", 0.5, 0.5, 0.4395], ["N", 0.6667, 0.8333, 0.4395], ["N", 0.5, 0.0, 0.4395], ["N", 0.6667, 0.3333, 0.4395], ["N", 0.8333, 0.6667, 0.4395], ["N", 0.8333, 0.1667, 0.4395], ["Ga", 0.0, 0.5, 0.3957], ["Ga", 0.1667, 0.8333, 0.3957], ["Ga", 0.0, 0.0, 0.3957], ["Ga", 0.1667, 0.3333, 0.3957], ["Ga", 0.3333, 0.6667, 0.3957], ["Ga", 0.3333, 0.1667, 0.3957], ["Ga", 0.5, 0.5, 0.3957], ["Ga", 0.6667, 0.8333, 0.3957], ["Ga", 0.5, 0.0, 0.3957], ["Ga", 0.6667, 0.3333, 0.3957], ["Ga", 0.8333, 0.6667, 0.3957], ["Ga", 0.8333, 0.1667, 0.3957], ["N", 0.1667, 0.6667, 0.3814], ["N", 0.3333, 1.0, 0.3814], ["N", 0.1667, 0.1667, 0.3814], ["N", 0.3333, 0.5, 0.3814], ["N", 0.5, 0.8333, 0.3814], ["N", 0.5, 0.3333, 0.3814], ["N", 0.6667, 0.6667, 0.3814], ["N", 0.8333, 1.0, 0.3814], ["N", 0.6667, 0.1667, 0.3814], ["N", 0.8333, 0.5, 0.3814], ["N", 0.0, 0.8333, 0.3814], ["N", 1.0, 0.3333, 0.3814], ["H", 0.3333, 1.0, 0.3585], ["H", 0.1667, 0.1667, 0.3585], ["H", 0.3333, 0.5, 0.3585], ["H", 0.5, 0.8333, 0.3585], ["H", 0.6667, 0.6667, 0.3585], ["H", 0.6667, 0.1667, 0.3585], ["H", 0.8333, 0.5, 0.3585], ["H", 0.0, 0.8333, 0.3585], ["H", 1.0, 0.3333, 0.3585], ["Ga", 0.9888, 0.4971, 0.9997], ["Ga", 0.1638, 0.8302, 0.9966], ["Ga", 0.9968, 0.9964, 0.0011], ["Ga", 0.1613, 0.3327, 0.9973], ["Ga", 0.3298, 0.6606, 0.001], ["Ga", 0.3286, 0.1663, 0.998], ["Ga", 0.4958, 0.5009, 0.0003], ["Ga", 0.6643, 0.8374, 0.0002], ["Ga", 0.4876, 0.9916, 0.9978], ["Ga", 0.667, 0.3326, 0.0081], ["Ga", 0.8283, 0.6686, 0.0002], ["Ga", 0.8342, 0.1675, 0.0016], ["N", 0.1619, 0.6634, 0.0132], ["N", 0.3269, 0.9985, 0.0133], ["N", 0.164, 0.1676, 0.0135], ["N", 0.328, 0.4937, 0.0147], ["N", 0.4953, 0.8313, 0.0143], ["N", 0.4976, 0.3326, 0.0138], ["N", 0.6616, 0.6682, 0.0137], ["N", 0.8316, 0.9999, 0.0152], ["N", 0.6598, 0.1606, 0.0139], ["N", 0.8273, 0.5037, 0.0165], ["N", 0.9992, 0.8299, 0.0141], ["N", 0.9985, 0.3354, 0.0146], ["Ga", 0.1661, 0.667, 0.0574], ["Ga", 0.332, 0.9994, 0.0573], ["Ga", 0.1665, 0.1675, 0.0575], ["Ga", 0.3318, 0.4987, 0.0582], ["Ga", 0.4995, 0.8331, 0.0581], ["Ga", 0.4977, 0.333, 0.0588], ["Ga", 0.6663, 0.6672, 0.058], ["Ga", 0.8335, 0.9997, 0.0586], ["Ga", 0.6656, 0.1636, 0.0589], ["Ga", 0.8348, 0.5023, 0.0598], ["Ga", 0.0011, 0.8331, 0.0578], ["Ga", 0.001, 0.3342, 0.0581], ["N", 0.0, 0.5, 0.0725], ["N", 0.1667, 0.8333, 0.0725], ["N", 0.0, 0.0, 0.0725], ["N", 0.1667, 0.3333, 0.0725], ["N", 0.3333, 0.6667, 0.0725], ["N", 0.3333, 0.1667, 0.0725], ["N", 0.5, 0.5, 0.0725], ["N", 0.6667, 0.8333, 0.0725], ["N", 0.5, 0.0, 0.0725], ["N", 0.6667, 0.3333, 0.0725], ["N", 0.8333, 0.6667, 0.0725], ["N", 0.8333, 0.1667, 0.0725], ["Ga", 0.0, 0.5, 0.1163], ["Ga", 0.1667, 0.8333, 0.1163], ["Ga", 0.0, 0.0, 0.1163], ["Ga", 0.1667, 0.3333, 0.1163], ["Ga", 0.3333, 0.6667, 0.1163], ["Ga", 0.3333, 0.1667, 0.1163], ["Ga", 0.5, 0.5, 0.1163], ["Ga", 0.6667, 0.8333, 0.1163], ["Ga", 0.5, 0.0, 0.1163], ["Ga", 0.6667, 0.3333, 0.1163], ["Ga", 0.8333, 0.6667, 0.1163], ["Ga", 0.8333, 0.1667, 0.1163], ["N", 0.1667, 0.6667, 0.1307], ["N", 0.3333, 1.0, 0.1307], ["N", 0.1667, 0.1667, 0.1307], ["N", 0.3333, 0.5, 0.1307], ["N", 0.5, 0.8333, 0.1307], ["N", 0.5, 0.3333, 0.1307], ["N", 0.6667, 0.6667, 0.1307], ["N", 0.8333, 1.0, 0.1307], ["N", 0.6667, 0.1667, 0.1307], ["N", 0.8333, 0.5, 0.1307], ["N", 0.0, 0.8333, 0.1307], ["N", 1.0, 0.3333, 0.1307], ["Ga", 0.1667, 0.6667, 0.1745], ["Ga", 0.3333, 1.0, 0.1745], ["Ga", 0.1667, 0.1667, 0.1745], ["Ga", 0.3333, 0.5, 0.1745], ["Ga", 0.5, 0.8333, 0.1745], ["Ga", 0.5, 0.3333, 0.1745], ["Ga", 0.6667, 0.6667, 0.1745], ["Ga", 0.8333, 1.0, 0.1745], ["Ga", 0.6667, 0.1667, 0.1745], ["Ga", 0.8333, 0.5, 0.1745], ["Ga", 0.0, 0.8333, 0.1745], ["Ga", 1.0, 0.3333, 0.1745], ["N", 0.0, 0.5, 0.1888], ["N", 0.1667, 0.8333, 0.1888], ["N", 0.0, 0.0, 0.1888], ["N", 0.1667, 0.3333, 0.1888], ["N", 0.3333, 0.6667, 0.1888], ["N", 0.3333, 0.1667, 0.1888], ["N", 0.5, 0.5, 0.1888], ["N", 0.6667, 0.8333, 0.1888], ["N", 0.5, 0.0, 0.1888], ["N", 0.6667, 0.3333, 0.1888], ["N", 0.8333, 0.6667, 0.1888], ["N", 0.8333, 0.1667, 0.1888], ["Ga", 0.0, 0.5, 0.2327], ["Ga", 0.1667, 0.8333, 0.2327], ["Ga", 0.0, 0.0, 0.2327], ["Ga", 0.1667, 0.3333, 0.2327], ["Ga", 0.3333, 0.6667, 0.2327], ["Ga", 0.3333, 0.1667, 0.2327], ["Ga", 0.5, 0.5, 0.2327], ["Ga", 0.6667, 0.8333, 0.2327], ["Ga", 0.5, 0.0, 0.2327], ["Ga", 0.6667, 0.3333, 0.2327], ["Ga", 0.8333, 0.6667, 0.2327], ["Ga", 0.8333, 0.1667, 0.2327], ["N", 0.1667, 0.6667, 0.247], ["N", 0.3333, 1.0, 0.247], ["N", 0.1667, 0.1667, 0.247], ["N", 0.3333, 0.5, 0.247], ["N", 0.5, 0.8333, 0.247], ["N", 0.5, 0.3333, 0.247], ["N", 0.6667, 0.6667, 0.247], ["N", 0.8333, 1.0, 0.247], ["N", 0.6667, 0.1667, 0.247], ["N", 0.8333, 0.5, 0.247], ["N", 0.0, 0.8333, 0.247], ["N", 1.0, 0.3333, 0.247], ["H", 0.3333, 1.0, 0.2698], ["H", 0.1667, 0.1667, 0.2698], ["H", 0.3333, 0.5, 0.2698], ["H", 0.5, 0.8333, 0.2698], ["H", 0.6667, 0.6667, 0.2698], ["H", 0.6667, 0.1667, 0.2698], ["H", 0.8333, 0.5, 0.2698], ["H", 0.0, 0.8333, 0.2698], ["H", 1.0, 0.3333, 0.2698], ["Zr", 0.5182, 0.3515, 0.9325], ["Zr", 0.8052, 0.0611, 0.8749], ["O", 0.6706, 0.3276, 0.6688], ["O", 0.1832, 0.3488, 0.6716], ["Zr", 0.8105, 0.8273, 0.9302], ["O", 0.5343, 0.5323, 0.6717], ["O", 0.4797, 0.1384, 0.7227], ["O", 0.0998, 0.8347, 0.8472], ["Zr", 0.9853, 0.6606, 0.9342], ["Zr", 0.697, 0.657, 0.7036], ["Zr", 0.6605, 0.0282, 0.9371], ["O", 0.5273, 0.1749, 0.9125], ["Zr", 0.012, 0.3827, 0.7038], ["Sc", 0.0302, 0.0798, 0.8077], ["Zr", 0.855, 0.5038, 0.7508], ["N", 0.8145, 0.3102, 0.7963], ["N", 0.6521, 0.0999, 0.8531], ["O", 0.3426, 0.638, 0.9598], ["Zr", 0.5058, 0.8439, 0.6921], ["O", 0.7898, 0.8471, 0.7261], ["O", 0.99, 0.5874, 0.7901], ["O", 0.6965, 0.449, 0.9029], ["N", 0.6145, 0.0392, 0.7805], ["O", 0.9808, 0.4965, 0.8466], ["Zr", 0.2221, 0.8213, 0.8181], ["O", 0.1793, 0.4171, 0.8362], ["N", 0.8312, 0.2339, 0.9023], ["N", 0.7689, 0.6488, 0.8424], ["O", 0.6826, 0.8529, 0.6703], ["N", 0.169, 0.819, 0.9526], ["O", 0.6512, 0.3504, 0.8435], ["O", 0.2073, 0.5189, 0.7816], ["Zr", 0.436, 0.9911, 0.7568], ["O", 0.9962, 0.4997, 0.6683], ["O", 0.3565, 0.6443, 0.8987], ["N", 0.0397, 0.5663, 0.7254], ["N", 0.5044, 0.008, 0.6698], ["N", 0.6297, 0.9227, 0.8965], ["N", 0.924, 0.4765, 0.9599], ["Zr", 0.0729, 0.9061, 0.7561], ["O", 0.5236, 0.6786, 0.7202], ["Zr", 0.5015, 0.3559, 0.7582], ["Sc", 0.2293, 0.6659, 0.7483], ["Zr", 0.0395, 0.9475, 0.8717], ["N", 0.0084, 0.1949, 0.7239], ["N", 0.3167, 0.7089, 0.8378], ["O", 0.4874, 0.4877, 0.9584], ["Zr", 0.8189, 0.1691, 0.7645], ["N", 0.417, 0.3867, 0.901], ["O", 0.36, 0.663, 0.6699], ["Zr", 0.3241, 0.0174, 0.9313], ["Zr", 0.6076, 0.1689, 0.8134], ["N", 0.2222, 0.8634, 0.7715], ["O", 0.8173, 0.9809, 0.7797], ["Zr", 0.6307, 0.8499, 0.7591], ["O", 0.3403, 0.8936, 0.8958], ["O", 0.9692, 0.8694, 0.7949], ["O", 0.695, 0.4788, 0.7832], ["Zr", 0.3162, 0.9933, 0.6896], ["Zr", 0.3864, 0.5888, 0.811], ["Sc", 0.3031, 0.7464, 0.9306], ["Zr", 0.0277, 0.4255, 0.8083], ["O", 0.3855, 0.4222, 0.7805], ["N", 0.3352, 0.1812, 0.9552], ["O", 0.3121, 0.1553, 0.6678], ["N", 0.1496, 0.335, 0.9536], ["O", 0.0199, 0.2496, 0.788], ["N", 0.6591, 0.9994, 0.7226], ["O", 0.336, 0.3235, 0.7248], ["Zr", 0.6859, 0.2689, 0.8836], ["O", 0.8347, 0.1832, 0.673], ["O", 0.9894, 0.9833, 0.9599], ["N", 0.4704, 0.9684, 0.9551], ["N", 0.1658, 0.8228, 0.6682], ["O", 0.9964, 0.0326, 0.6701], ["O", 0.589, 0.7198, 0.798], ["Zr", 0.8137, 0.5168, 0.822], ["O", 0.1678, 0.0038, 0.7167], ["O", 0.2132, 0.4793, 0.7255], ["O", 0.4467, 0.503, 0.8445], ["O", 0.9345, 0.0243, 0.9058], ["Sc", 0.2706, 0.3252, 0.8628], ["N", 0.0907, 0.5769, 0.9114], ["Zr", 0.3309, 0.4864, 0.9295], ["O", 0.6866, 0.8736, 0.9585], ["Sc", 0.1178, 0.1387, 0.9349], ["O", 0.8254, 0.6853, 0.9583], ["O", 0.8321, 0.1758, 0.9603], ["O", 0.6593, 0.4833, 0.7275], ["Sc", 0.3639, 0.5053, 0.6948], ["O", 0.1521, 0.1189, 0.77], ["Zr", 0.8467, 0.0221, 0.7], ["Zr", 0.4692, 0.8969, 0.8655], ["O", 0.4212, 0.7805, 0.7676], ["O", 0.9466, 0.7858, 0.9042], ["Zr", 0.0069, 0.6725, 0.6905], ["O", 0.8346, 0.6708, 0.6702], ["N", 0.8867, 0.9738, 0.8446], ["O", 0.473, 0.1866, 0.7805], ["O", 0.9201, 0.7113, 0.7307], ["Sc", 0.7862, 0.8079, 0.8164], ["Zr", 0.1907, 0.3221, 0.7571], ["Zr", 0.1728, 0.5489, 0.8726], ["O", 0.1662, 0.138, 0.8437], ["Sc", 0.1715, 0.173, 0.695], ["O", 0.195, 0.06, 0.9028], ["Zr", 0.9827, 0.3639, 0.9343], ["Zr", 0.6593, 0.1911, 0.6971], ["N", 0.8182, 0.3127, 0.73], ["Zr", 0.6166, 0.5475, 0.8742], ["O", 0.401, 0.9868, 0.8289], ["O", 0.1632, 0.3732, 0.8942], ["O", 0.3455, 0.8472, 0.7184], ["O", 0.655, 0.6873, 0.9042]]}, "structure_after_r2scan": {"lattice_angstrom": [[9.567, 5.524, 0.0], [-9.567, 5.524, 0.0], [0.0, 0.0, 44.652]], "sites_fractional": [["Ga", 0.0018, 0.4997, 0.6264], ["Ga", 0.1695, 0.8333, 0.6266], ["Ga", 0.0017, 0.0034, 0.6289], ["Ga", 0.1708, 0.336, 0.6293], ["Ga", 0.3362, 0.6661, 0.6287], ["Ga", 0.335, 0.1688, 0.6267], ["Ga", 0.5084, 0.5045, 0.63], ["Ga", 0.6711, 0.8368, 0.6285], ["Ga", 0.5042, 0.0041, 0.6281], ["Ga", 0.6697, 0.3355, 0.6288], ["Ga", 0.8352, 0.6692, 0.6276], ["Ga", 0.8352, 0.1704, 0.6302], ["N", 0.1706, 0.6651, 0.6132], ["N", 0.3367, 0.0024, 0.6131], ["N", 0.1674, 0.1692, 0.6139], ["N", 0.3388, 0.5003, 0.6148], ["N", 0.5026, 0.8343, 0.6144], ["N", 0.5034, 0.3369, 0.6145], ["N", 0.6702, 0.6705, 0.6141], ["N", 0.8355, 0.0047, 0.6146], ["N", 0.6716, 0.17, 0.6139], ["N", 0.8354, 0.5028, 0.6137], ["N", 0.0014, 0.8369, 0.614], ["N", 0.0029, 0.3326, 0.6146], ["Ga", 0.1677, 0.6664, 0.5699], ["Ga", 0.3342, 0.0004, 0.5699], ["Ga", 0.1664, 0.1671, 0.5703], ["Ga", 0.3342, 0.4999, 0.5709], ["Ga", 0.5002, 0.8334, 0.5706], ["Ga", 0.5008, 0.3344, 0.5706], ["Ga", 0.6667, 0.6671, 0.5703], ["Ga", 0.8335, 0.0011, 0.5707], ["Ga", 0.6677, 0.1671, 0.5705], ["Ga", 0.8332, 0.5002, 0.5701], ["Ga", 0.9999, 0.8341, 0.5703], ["Ga", 0.0002, 0.3323, 0.5706], ["N", 0.0, 0.5, 0.5559], ["N", 0.1667, 0.8333, 0.5559], ["N", 0.0, 0.0, 0.5559], ["N", 0.1667, 0.3333, 0.5559], ["N", 0.3333, 0.6667, 0.5559], ["N", 0.3333, 0.1667, 0.5559], ["N", 0.5, 0.5, 0.5559], ["N", 0.6667, 0.8333, 0.5559], ["N", 0.5, 0.0, 0.5559], ["N", 0.6667, 0.3333, 0.5559], ["N", 0.8333, 0.6667, 0.5559], ["N", 0.8333, 0.1667, 0.5559], ["Ga", 0.0, 0.5, 0.512], ["Ga", 0.1667, 0.8333, 0.512], ["Ga", 0.0, 0.0, 0.512], ["Ga", 0.1667, 0.3333, 0.512], ["Ga", 0.3333, 0.6667, 0.512], ["Ga", 0.3333, 0.1667, 0.512], ["Ga", 0.5, 0.5, 0.512], ["Ga", 0.6667, 0.8333, 0.512], ["Ga", 0.5, 0.0, 0.512], ["Ga", 0.6667, 0.3333, 0.512], ["Ga", 0.8333, 0.6667, 0.512], ["Ga", 0.8333, 0.1667, 0.512], ["N", 0.1667, 0.6667, 0.4977], ["N", 0.3333, 1.0, 0.4977], ["N", 0.1667, 0.1667, 0.4977], ["N", 0.3333, 0.5, 0.4977], ["N", 0.5, 0.8333, 0.4977], ["N", 0.5, 0.3333, 0.4977], ["N", 0.6667, 0.6667, 0.4977], ["N", 0.8333, 1.0, 0.4977], ["N", 0.6667, 0.1667, 0.4977], ["N", 0.8333, 0.5, 0.4977], ["N", 0.0, 0.8333, 0.4977], ["N", 1.0, 0.3333, 0.4977], ["Ga", 0.1667, 0.6667, 0.4539], ["Ga", 0.3333, 1.0, 0.4539], ["Ga", 0.1667, 0.1667, 0.4539], ["Ga", 0.3333, 0.5, 0.4539], ["Ga", 0.5, 0.8333, 0.4539], ["Ga", 0.5, 0.3333, 0.4539], ["Ga", 0.6667, 0.6667, 0.4539], ["Ga", 0.8333, 1.0, 0.4539], ["Ga", 0.6667, 0.1667, 0.4539], ["Ga", 0.8333, 0.5, 0.4539], ["Ga", 0.0, 0.8333, 0.4539], ["Ga", 1.0, 0.3333, 0.4539], ["N", 0.0, 0.5, 0.4395], ["N", 0.1667, 0.8333, 0.4395], ["N", 0.0, 0.0, 0.4395], ["N", 0.1667, 0.3333, 0.4395], ["N", 0.3333, 0.6667, 0.4395], ["N", 0.3333, 0.1667, 0.4395], ["N", 0.5, 0.5, 0.4395], ["N", 0.6667, 0.8333, 0.4395], ["N", 0.5, 0.0, 0.4395], ["N", 0.6667, 0.3333, 0.4395], ["N", 0.8333, 0.6667, 0.4395], ["N", 0.8333, 0.1667, 0.4395], ["Ga", 0.0, 0.5, 0.3957], ["Ga", 0.1667, 0.8333, 0.3957], ["Ga", 0.0, 0.0, 0.3957], ["Ga", 0.1667, 0.3333, 0.3957], ["Ga", 0.3333, 0.6667, 0.3957], ["Ga", 0.3333, 0.1667, 0.3957], ["Ga", 0.5, 0.5, 0.3957], ["Ga", 0.6667, 0.8333, 0.3957], ["Ga", 0.5, 0.0, 0.3957], ["Ga", 0.6667, 0.3333, 0.3957], ["Ga", 0.8333, 0.6667, 0.3957], ["Ga", 0.8333, 0.1667, 0.3957], ["N", 0.1667, 0.6667, 0.3814], ["N", 0.3333, 1.0, 0.3814], ["N", 0.1667, 0.1667, 0.3814], ["N", 0.3333, 0.5, 0.3814], ["N", 0.5, 0.8333, 0.3814], ["N", 0.5, 0.3333, 0.3814], ["N", 0.6667, 0.6667, 0.3814], ["N", 0.8333, 1.0, 0.3814], ["N", 0.6667, 0.1667, 0.3814], ["N", 0.8333, 0.5, 0.3814], ["N", 0.0, 0.8333, 0.3814], ["N", 1.0, 0.3333, 0.3814], ["H", 0.3333, 1.0, 0.3585], ["H", 0.1667, 0.1667, 0.3585], ["H", 0.3333, 0.5, 0.3585], ["H", 0.5, 0.8333, 0.3585], ["H", 0.6667, 0.6667, 0.3585], ["H", 0.6667, 0.1667, 0.3585], ["H", 0.8333, 0.5, 0.3585], ["H", 0.0, 0.8333, 0.3585], ["H", 1.0, 0.3333, 0.3585], ["Ga", 0.9899, 0.497, 0.9992], ["Ga", 0.1636, 0.8286, 0.9963], ["Ga", 0.9975, 0.996, 0.0006], ["Ga", 0.1626, 0.3318, 0.997], ["Ga", 0.3314, 0.6594, 0.0009], ["Ga", 0.3298, 0.1651, 0.9981], ["Ga", 0.4969, 0.4998, 0.0003], ["Ga", 0.6655, 0.8367, 0.0002], ["Ga", 0.4866, 0.9879, 0.9981], ["Ga", 0.67, 0.3333, 0.0072], ["Ga", 0.8293, 0.6689, 0.9995], ["Ga", 0.8343, 0.1665, 0.0011], ["N", 0.1637, 0.6629, 0.0132], ["N", 0.3269, 0.9968, 0.0135], ["N", 0.1648, 0.1668, 0.0135], ["N", 0.3293, 0.4927, 0.0148], ["N", 0.4966, 0.8292, 0.0147], ["N", 0.4997, 0.3323, 0.0138], ["N", 0.6627, 0.6677, 0.0138], ["N", 0.8329, 0.9999, 0.0152], ["N", 0.6602, 0.1599, 0.0137], ["N", 0.8292, 0.5048, 0.0163], ["N", 0.9997, 0.8297, 0.014], ["N", 0.9987, 0.3343, 0.0144], ["Ga", 0.1663, 0.6669, 0.0572], ["Ga", 0.3318, 0.999, 0.0571], ["Ga", 0.1664, 0.1674, 0.0572], ["Ga", 0.3319, 0.4985, 0.058], ["Ga", 0.4997, 0.8328, 0.058], ["Ga", 0.4981, 0.3329, 0.0585], ["Ga", 0.6665, 0.6672, 0.0578], ["Ga", 0.8337, 0.9998, 0.0584], ["Ga", 0.6654, 0.1636, 0.0585], ["Ga", 0.8348, 0.5026, 0.0594], ["Ga", 0.0011, 0.833, 0.0575], ["Ga", 0.0012, 0.3341, 0.0577], ["N", 0.0, 0.5, 0.0725], ["N", 0.1667, 0.8333, 0.0725], ["N", 0.0, 0.0, 0.0725], ["N", 0.1667, 0.3333, 0.0725], ["N", 0.3333, 0.6667, 0.0725], ["N", 0.3333, 0.1667, 0.0725], ["N", 0.5, 0.5, 0.0725], ["N", 0.6667, 0.8333, 0.0725], ["N", 0.5, 0.0, 0.0725], ["N", 0.6667, 0.3333, 0.0725], ["N", 0.8333, 0.6667, 0.0725], ["N", 0.8333, 0.1667, 0.0725], ["Ga", 0.0, 0.5, 0.1163], ["Ga", 0.1667, 0.8333, 0.1163], ["Ga", 0.0, 0.0, 0.1163], ["Ga", 0.1667, 0.3333, 0.1163], ["Ga", 0.3333, 0.6667, 0.1163], ["Ga", 0.3333, 0.1667, 0.1163], ["Ga", 0.5, 0.5, 0.1163], ["Ga", 0.6667, 0.8333, 0.1163], ["Ga", 0.5, 0.0, 0.1163], ["Ga", 0.6667, 0.3333, 0.1163], ["Ga", 0.8333, 0.6667, 0.1163], ["Ga", 0.8333, 0.1667, 0.1163], ["N", 0.1667, 0.6667, 0.1307], ["N", 0.3333, 1.0, 0.1307], ["N", 0.1667, 0.1667, 0.1307], ["N", 0.3333, 0.5, 0.1307], ["N", 0.5, 0.8333, 0.1307], ["N", 0.5, 0.3333, 0.1307], ["N", 0.6667, 0.6667, 0.1307], ["N", 0.8333, 1.0, 0.1307], ["N", 0.6667, 0.1667, 0.1307], ["N", 0.8333, 0.5, 0.1307], ["N", 0.0, 0.8333, 0.1307], ["N", 1.0, 0.3333, 0.1307], ["Ga", 0.1667, 0.6667, 0.1745], ["Ga", 0.3333, 1.0, 0.1745], ["Ga", 0.1667, 0.1667, 0.1745], ["Ga", 0.3333, 0.5, 0.1745], ["Ga", 0.5, 0.8333, 0.1745], ["Ga", 0.5, 0.3333, 0.1745], ["Ga", 0.6667, 0.6667, 0.1745], ["Ga", 0.8333, 1.0, 0.1745], ["Ga", 0.6667, 0.1667, 0.1745], ["Ga", 0.8333, 0.5, 0.1745], ["Ga", 0.0, 0.8333, 0.1745], ["Ga", 1.0, 0.3333, 0.1745], ["N", 0.0, 0.5, 0.1888], ["N", 0.1667, 0.8333, 0.1888], ["N", 0.0, 0.0, 0.1888], ["N", 0.1667, 0.3333, 0.1888], ["N", 0.3333, 0.6667, 0.1888], ["N", 0.3333, 0.1667, 0.1888], ["N", 0.5, 0.5, 0.1888], ["N", 0.6667, 0.8333, 0.1888], ["N", 0.5, 0.0, 0.1888], ["N", 0.6667, 0.3333, 0.1888], ["N", 0.8333, 0.6667, 0.1888], ["N", 0.8333, 0.1667, 0.1888], ["Ga", 0.0, 0.5, 0.2327], ["Ga", 0.1667, 0.8333, 0.2327], ["Ga", 0.0, 0.0, 0.2327], ["Ga", 0.1667, 0.3333, 0.2327], ["Ga", 0.3333, 0.6667, 0.2327], ["Ga", 0.3333, 0.1667, 0.2327], ["Ga", 0.5, 0.5, 0.2327], ["Ga", 0.6667, 0.8333, 0.2327], ["Ga", 0.5, 0.0, 0.2327], ["Ga", 0.6667, 0.3333, 0.2327], ["Ga", 0.8333, 0.6667, 0.2327], ["Ga", 0.8333, 0.1667, 0.2327], ["N", 0.1667, 0.6667, 0.247], ["N", 0.3333, 1.0, 0.247], ["N", 0.1667, 0.1667, 0.247], ["N", 0.3333, 0.5, 0.247], ["N", 0.5, 0.8333, 0.247], ["N", 0.5, 0.3333, 0.247], ["N", 0.6667, 0.6667, 0.247], ["N", 0.8333, 1.0, 0.247], ["N", 0.6667, 0.1667, 0.247], ["N", 0.8333, 0.5, 0.247], ["N", 0.0, 0.8333, 0.247], ["N", 1.0, 0.3333, 0.247], ["H", 0.3333, 1.0, 0.2698], ["H", 0.1667, 0.1667, 0.2698], ["H", 0.3333, 0.5, 0.2698], ["H", 0.5, 0.8333, 0.2698], ["H", 0.6667, 0.6667, 0.2698], ["H", 0.6667, 0.1667, 0.2698], ["H", 0.8333, 0.5, 0.2698], ["H", 0.0, 0.8333, 0.2698], ["H", 1.0, 0.3333, 0.2698], ["Zr", 0.5208, 0.348, 0.9329], ["Zr", 0.8097, 0.057, 0.8746], ["O", 0.673, 0.3252, 0.6692], ["O", 0.1822, 0.3455, 0.6717], ["Zr", 0.8077, 0.8255, 0.9288], ["O", 0.535, 0.5272, 0.6716], ["O", 0.4831, 0.1409, 0.7238], ["O", 0.105, 0.8288, 0.848], ["Zr", 0.9834, 0.6562, 0.9333], ["Zr", 0.6986, 0.6524, 0.7037], ["Zr", 0.6555, 0.023, 0.9372], ["O", 0.5409, 0.1689, 0.9167], ["Zr", 0.0146, 0.3776, 0.7034], ["Sc", 0.0275, 0.07, 0.8071], ["Zr", 0.8538, 0.5002, 0.7493], ["N", 0.8152, 0.2908, 0.7995], ["N", 0.6488, 0.0878, 0.8552], ["O", 0.3416, 0.6315, 0.9601], ["Zr", 0.5059, 0.84, 0.6925], ["O", 0.7909, 0.8433, 0.7264], ["O", 0.9822, 0.5693, 0.7888], ["O", 0.6984, 0.442, 0.9037], ["N", 0.6148, 0.0267, 0.7813], ["O", 0.9862, 0.4935, 0.8462], ["Zr", 0.2264, 0.8145, 0.8188], ["O", 0.1806, 0.4096, 0.8365], ["N", 0.8422, 0.2352, 0.9007], ["N", 0.7692, 0.6352, 0.8417], ["O", 0.6828, 0.8484, 0.6705], ["N", 0.1663, 0.8146, 0.9527], ["O", 0.6495, 0.339, 0.8445], ["O", 0.2106, 0.5123, 0.7815], ["Zr", 0.4382, 0.9827, 0.757], ["O", 0.9972, 0.4964, 0.6678], ["O", 0.3584, 0.6442, 0.899], ["N", 0.0419, 0.5628, 0.7246], ["N", 0.5068, 0.0058, 0.6705], ["N", 0.6403, 0.9167, 0.8982], ["N", 0.9208, 0.4719, 0.9599], ["Zr", 0.075, 0.8997, 0.7563], ["O", 0.5252, 0.6726, 0.72], ["Zr", 0.4977, 0.3347, 0.7571], ["Sc", 0.229, 0.6576, 0.7481], ["Zr", 0.0425, 0.9421, 0.8714], ["N", 0.0094, 0.1884, 0.724], ["N", 0.3198, 0.6989, 0.8383], ["O", 0.4889, 0.4829, 0.9586], ["Zr", 0.8193, 0.1602, 0.7654], ["N", 0.4169, 0.3761, 0.9012], ["O", 0.3617, 0.6595, 0.6701], ["Zr", 0.3264, 0.0143, 0.9315], ["Zr", 0.6058, 0.1544, 0.8145], ["N", 0.2235, 0.8547, 0.7719], ["O", 0.8202, 0.9745, 0.7803], ["Zr", 0.6322, 0.8428, 0.7597], ["O", 0.3491, 0.8908, 0.8966], ["O", 0.969, 0.8592, 0.7946], ["O", 0.6903, 0.4529, 0.7827], ["Zr", 0.3173, 0.9899, 0.6897], ["Zr", 0.3875, 0.5762, 0.811], ["Sc", 0.3019, 0.7426, 0.9316], ["Zr", 0.0299, 0.4177, 0.8083], ["O", 0.386, 0.407, 0.7802], ["N", 0.3358, 0.1756, 0.9557], ["O", 0.3122, 0.1506, 0.6677], ["N", 0.152, 0.3321, 0.9536], ["O", 0.0239, 0.2428, 0.7879], ["N", 0.6596, 0.9964, 0.7232], ["O", 0.333, 0.3142, 0.7242], ["Zr", 0.688, 0.2618, 0.8843], ["O", 0.8371, 0.1815, 0.6733], ["O", 0.9906, 0.9841, 0.9597], ["N", 0.4641, 0.9525, 0.9561], ["N", 0.1707, 0.8199, 0.6681], ["O", 0.9952, 0.0269, 0.6702], ["O", 0.5889, 0.7111, 0.7979], ["Zr", 0.8111, 0.5005, 0.8213], ["O", 0.1686, 0.9972, 0.7166], ["O", 0.2143, 0.4733, 0.7256], ["O", 0.4477, 0.4937, 0.8448], ["O", 0.9405, 0.0225, 0.9053], ["Sc", 0.2718, 0.3171, 0.8628], ["N", 0.0915, 0.5715, 0.9118], ["Zr", 0.3347, 0.4848, 0.929], ["O", 0.6881, 0.8712, 0.959], ["Sc", 0.1208, 0.1357, 0.9343], ["O", 0.8262, 0.6853, 0.9581], ["O", 0.8284, 0.1725, 0.96], ["O", 0.6573, 0.4777, 0.7275], ["Sc", 0.3655, 0.5002, 0.695], ["O", 0.1529, 0.1089, 0.77], ["Zr", 0.8465, 0.0168, 0.7002], ["Zr", 0.4718, 0.8815, 0.8668], ["O", 0.4231, 0.7745, 0.7662], ["O", 0.9434, 0.7806, 0.9039], ["Zr", 0.009, 0.6684, 0.6897], ["O", 0.8364, 0.6673, 0.6699], ["N", 0.8853, 0.9615, 0.8447], ["O", 0.4691, 0.1695, 0.7817], ["O", 0.9157, 0.7027, 0.7296], ["Sc", 0.7868, 0.7959, 0.8163], ["Zr", 0.1928, 0.3152, 0.757], ["Zr", 0.1734, 0.5421, 0.8725], ["O", 0.1625, 0.1302, 0.8439], ["Sc", 0.1705, 0.1671, 0.6949], ["O", 0.1988, 0.0529, 0.9029], ["Zr", 0.9838, 0.3602, 0.9342], ["Zr", 0.6614, 0.1896, 0.6979], ["N", 0.8215, 0.3082, 0.7306], ["Zr", 0.6193, 0.5367, 0.8738], ["O", 0.4031, 0.9755, 0.8308], ["O", 0.17, 0.3711, 0.8948], ["O", 0.3452, 0.8439, 0.7181], ["O", 0.6529, 0.674, 0.9042]]}, "definitions": "The barrier for holes is the channel's valence edge less the insulator's, and that for electrons is the insulator's conduction edge less the channel's. By our own rule, the glass's valence edge passes over one filled level for every 20 anions, which in oxides usually puts it 0.2 to 0.7 eV under the highest, and with nitrogen can put it further. Its conduction edge passes over up to as many empty levels that are spread over fewer than ten atoms.", "run_times": ["r²SCAN and HSE06 on the channel's crystal (4 atoms): 11 s on 16 vCPUs (Intel Xeon).", "melt, quench and vibrations of the glass with PET-MAD, 6 runs (106 atoms): 1,430 to 2,281 s each on 4 vCPUs (AMD EPYC, Intel Xeon).", "r²SCAN relaxation of the glass in the DFT code, 6 runs (106 atoms): 239 to 864 s each on 16 vCPUs (Intel Xeon).", "levels of the glass in the DFT code, once with HSE06 and twice with dielectric-dependent PBE0, 6 runs (106 atoms): 340 to 555 s each on 16 vCPUs (Intel Xeon).", "melt and quench of the insulator on the channel with PET-MAD, 10 runs (282 atoms): 1,358 to 2,262 s each on 16 vCPUs (AMD EPYC).", "r²SCAN relaxation of the stack in the DFT code, 10 runs (372 atoms): 387 to 664 s each on 16 vCPUs (Intel Xeon)."]}